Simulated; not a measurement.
{"formula": "PtSnTe4", "space_group": "P2/m", "property": "Bader charges", "method": {"name": "r²SCAN+rVV10, with Bader's analysis of the density", "program": "our DFT code", "known_error": "In our tests on over 100 crystals, our DFT code's and VASP's mean charges of an element differed by 0.01 e in the median, and by about 0.3 e at most, in perchlorates, where our DFT code's match a calculation with all the electrons."}, "notes": ["Sites are numbered by element in the order of the structure's list, and are given only where an element's atoms differ by 0.05 e or more.", "A Bader charge is not an oxidation state: in a salt it's usually smaller, and in an alloy it also counts how the atoms share the space.", "Our own script averages the atoms' charges, and gives any maximum of the density on a bond between two like atoms of a non-metal or metalloid to those atoms.", "Electrons between the atoms, as in an electride, count as an atom's unless the density has a maximum there.", "The values leave out spin–orbit coupling."], "caution": "The crystal's structure or ground state is in some doubt; see the notes after the results.", "structure": {"cell": {"a": 7.093, "b": 4.107, "c": 5.828, "beta": 91.1}, "sites": [["Pt", "1a", 0, 0, 0], ["Sn", "1e", 0.5, 0.5, 0], ["Te", "2m", 0.3141, 0, 0.2809], ["Te", "2n", 0.1399, 0.5, 0.7507]], "relaxed_in": "r²SCAN+rVV10", "starting_structure": "a calculated one from the Open Quantum Materials Database"}, "values": {"mean_charges_e": {"Pt": -0.39, "Sn": 0.81, "Te": -0.1}, "charges_of_unlike_sites_e": {"Te1": -0.26, "Te2": 0.05}, "mean_basin_volumes_Å3": {"Pt": 21.1, "Sn": 21.1, "Te": 31.9}}, "ground_state": {"method": "r²SCAN+rVV10", "program": "our DFT code", "energy_above_hull_meV_per_atom": 21, "magnetic_order": "none"}, "notes_on_the_results": {"notes": ["The remaining notes are on the crystal's structure and ground state.", "The crystal's relaxation moved far from the starting structure."]}, "run_times": {"this_property": ["Our DFT code, r²SCAN+rVV10 single point with Bader charges (6 atoms, 504 k-points): 14 s on 16 vCPUs (Intel Xeon)."]}}